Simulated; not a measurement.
{"formula": "RbPtAtO6", "space_group": "P312", "property": "spin–orbit splittings at the band edges", "method": {"name": "r²SCAN with spin–orbit coupling", "program": "dft", "known_error": "In our tests on 11 semiconductors with no atom heavier than tellurium, r²SCAN's split-off energies were typically 5% under the measured ones (in Carrier and Wei, arXiv:cond-mat/0403409), while its gaps are usually too narrow, and its spin splittings have had only one test against measurement (Sakano et al., arXiv:1205.3005)."}, "notes": ["The bands, and so the gap, were made self-consistent with spin–orbit coupling, with no atom moved.", "Coordinates of k are in the reciprocal axes of the conventional cell.", "The remaining notes are on the crystal's structure and ground state.", "Nearly all the compounds of At from which the hull is built are copies of like elements' compounds, so a missing competing phase is likelier than usual.", "Spin–orbit coupling, left out unless a result names it, is strong in At. In our r²SCAN tests it raised four astatides' formation energies by 0.2 eV per At atom, lowered KAtF₄'s by as much, and narrowed the astatides' gaps by up to 0.9 eV.", "In our tests on compounds of Rh, Ir, Pd, Pt or Au with oxygen or a halogen, the gap in r²SCAN was typically 30 to 50% narrower than HSE06's, which may itself be too wide."], "values": {"r²SCAN_gap_without_the_coupling_eV": 1.15, "r²SCAN_gap_with_the_coupling_eV": 1.08, "valence_top_at": "near k = (0.56, −0.14, 0.17)", "conduction_bottom_at": "near k = (0.33, 0.33, 0.2)", "valence_spin_splitting_meV": 110, "conduction_spin_splitting_meV": 260}, "structure": {"cell": {"a": 5.342, "c": 6.393}, "sites": [["Rb", "1a", 0, 0, 0], ["Pt", "1d", "1/3", "2/3", 0.5], ["At", "1f", "2/3", "1/3", 0.5], ["O", "6l", 0.0094, 0.372, 0.6719]], "relaxed_in": "r²SCAN", "starting_structure": "a guess, made by putting other elements into another crystal's structure, with its cell estimated from like compounds, by learned potentials and a fit to DFT's volumes"}, "ground_state": {"method": "r²SCAN", "program": "dft", "energy_above_hull_meV_per_atom": 82, "magnetic_order": "none"}, "notes_on_the_results": {"notes": ["Without the coupling, neither edge is a threefold level that lies clear of the other bands, so no split-off energy is given.", "Spins at the valence edge: the band's two branches lie 113 meV apart. The edge is a valley away from the k-points at which time reversal makes them meet, so it has no linear coefficient. Of such points the band comes nearest to the edge at M, 27 meV lower, near which its branches part by 2αk, with α of 0.35 eV Å roughly along [0 1 0], 0.14 along [2 1 0], and next to nothing at right angles to both.", "Spins at the conduction edge: the band's two branches lie 255 meV apart, with their spins along [0 0 1]. The edge is a valley away from the k-points at which time reversal makes them meet, so it has no linear coefficient. Of such points the band comes nearest to the edge at Γ, 35 meV higher, near which its branches part by 2αk, with α of 0.26 eV Å across [0 0 1] and next to nothing along it."]}, "run_times": {"this_property": ["r²SCAN+SOC single point with band energies (9 atoms, 81 k-points, with a search for the band edges over many further k-points): 2.1 min on 16 vCPUs (Intel Xeon)."]}}